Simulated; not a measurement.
{"formula": "La2NiZn", "space_group": "P2_1/m", "property": "relaxed structure and formation energy", "method": {"name": "r²SCAN", "program": "dft", "known_error": "On alloys and other crystals with few anions or none in our tests, it missed measured formation enthalpies by 0.05 eV per atom and volumes by 1.5% on average. Its competing phases and elements may have used one too. Put on one zero, their energies agreed within 0.13 meV per atom in nine of ten, but about one magnetic run in fifty ended in another state."}, "notes": ["A learned potential took the relaxation's first steps, and DFT finished it. No distortion of lower symmetry was looked for, except any that an order of spins or orbitals brings, so the crystal may be unstable against one.", "The hull is built from a list of measured and predicted phases of these elements, in the same method. Most of those were relaxed by a learned potential and then loosely by DFT, which in a few left the potential's cell as it was.", "In our tests the cohesive energies of 22 transition metals missed by 0.4 eV per atom on average, and a compound carries its elements' errors in proportion.", "The states at the Fermi level are averaged over about 0.1 eV.", "A label such as La1 counts that element's sites, in the structure's order.", "The formation energy is relative to double hcp La, ferromagnetic fcc Ni and hcp Zn.", "Our list of phases has no other structure of this formula, so none was compared."], "structure": {"cell": {"a": 6.112, "b": 4.622, "c": 7.676, "beta": 110.38}, "sites": [["La", "2e", 0.2162, 0.25, 0.44], ["La", "2e", 0.2472, 0.25, 0.9287], ["Ni", "2e", 0.5579, 0.25, 0.2736], ["Zn", "2e", 0.6594, 0.25, 0.78]], "relaxed_in": "r²SCAN", "before_relaxation": {"source": "a calculated one from the Alexandria database", "space_group": "P2_1/m", "cell": {"a": 6.103, "b": 4.6, "c": 7.77, "beta": 111.43}, "sites": [["La", "2e", 0.2091, 0.25, 0.4367], ["La", "2e", 0.2446, 0.25, 0.9267], ["Ni", "2e", 0.5763, 0.25, 0.2794], ["Zn", "2e", 0.6595, 0.25, 0.7801]]}}, "values": {"formation_energy_eV_per_atom": -0.281, "energy_above_hull_meV_per_atom": 19, "cohesive_energy_eV_per_atom": 3.78, "band_gap_eV": 0.0, "states_at_fermi_level_per_eV_per_atom": 0.69, "unenhanced_sommerfeld_coefficient_mJ_per_K2_per_mol_of_atoms": 1.63, "density_g_per_cm3": 6.57, "volume_Å3_per_atom": 25.4, "magnetic_order": "none", "dimensions_of_bonding": 3, "is_polar": false, "nearest_neighbours_Å": {"Ni–Zn": 2.63, "La–Ni": 2.67}, "neighbours": {"La1": "3 Ni (1 at 2.80 and 2 at 3.16 Å), 3 Zn (1 at 3.04 and 2 at 3.11 Å) and 8 La at 3.69 to 4.00 Å [1 more Ni at 3.77 Å]", "La2": "3 Ni (1 at 2.67 and 2 at 3.23 Å), 4 Zn (1 at 3.11, 2 at 3.13 and 1 at 3.37 Å) and 6 La at 3.69 to 3.99 Å", "Ni": "2 Zn at 2.63 Å and 6 La (2 at 2.67 to 2.80 and 4 at 3.16 to 3.23 Å)", "Zn": "2 Ni at 2.63 Å (123° apart) and 7 La at 3.04 to 3.37 Å"}, "lowest_mixture_of_other_formulas": [{"formula": "La11Ni4Zn9", "space_group": "Cmmm", "share_of_atoms": 0.638, "formation_energy_eV_per_atom": -0.332, "structure_is_from": "Alexandria"}, {"formula": "La12Ni6Zn", "space_group": "Im-3", "share_of_atoms": 0.202, "formation_energy_eV_per_atom": -0.232, "structure_is_from": "Alexandria"}, {"formula": "LaNi", "space_group": "Cmcm", "share_of_atoms": 0.16, "formation_energy_eV_per_atom": -0.264, "structure_is_from": "the Materials Project"}], "energy_above_that_mixture_meV_per_atom": 19}, "notes_on_the_results": {"notes": ["No lower state came from starting with parallel or opposed spins."]}, "run_times": {"relaxation_and_ground_state": ["The learned potential PET-OMat, first guess at the structure, which DFT may not use (8 atoms): 10 s on 4 vCPUs (AMD EPYC).", "r²SCAN single point, 8 runs (8 atoms): from 12 s (168 k-points, light settings) to 92 s (168 k-points, spin-polarised, light settings) on 4 vCPUs (AMD EPYC), summing to 6.1 min.", "r²SCAN single point, 3 runs: from 20 s (8 atoms, 504 k-points) to 36 s (16 atoms, 84 k-points, spin-polarised, light settings) on 16 vCPUs (AMD EPYC), summing to 82 s.", "r²SCAN relaxation (8 atoms, 200 k-points, 8 steps): 23 s on 16 vCPUs (AMD EPYC).", "r²SCAN single point with band energies (8 atoms, 240 k-points, bands at 335 k-points): 22 s on 16 vCPUs (AMD EPYC).", "Together these used 59 vCPU-minutes."]}}